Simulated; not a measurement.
{"formula": "YMgTl", "space_group": "P-62m", "property": "surface energy and work function", "of": {"face": "(1 1 -2 1)", "terminations": ["half a plane of MgTl, with Y at 0.44 Å beneath it as cut", "half a plane of MgTl, with 2 Tl at 1.44 Å beneath it as cut"]}, "method": {"name": "r²SCAN on a slab", "program": "dft", "known_error": "In our r²SCAN tests, work functions were 0.2 eV too low on average and up to 0.7 (37 faces of 16 crystals), and five elements' mean surface energies within 21% of measurement; compounds' are untested."}, "notes": ["The surface stress is rough: in our test on one face of a metal, it went from 0.8 to 1.9 N/m with the mesh and the thickness.", "The cut leaves half of one plane on each side, and a face that ends in a whole plane can have very different values.", "The cut breaks 12.8 Y–Mg (3.39 to 3.64 Å), 9.6 Y–Tl (3.22 to 3.23 Å), 7.7 Mg–Tl (2.91 to 2.95 Å), 5.1 Y–Y (3.88 Å) and 1.3 Mg–Mg (3.17 Å) bonds per nm², for the two new faces together.", "The slab's two sides differ, so its energy and stress are their means, and any pair of numbers is in the order of the terminations.", "The slab is bare and stoichiometric. A learned potential (PET-OMat) chose its cut and starting positions, from which r²SCAN relaxed it, with its middle held. A reconstruction may have been missed, and no other thickness was tried.", "The values leave out spin–orbit coupling."], "structure": {"cell": {"a": 7.539, "c": 4.63}, "sites": [["Y", "3f", 0.429, 0, 0], ["Mg", "3g", 0.7571, 0, 0.5], ["Tl", "1a", 0, 0, 0], ["Tl", "2d", "1/3", "2/3", 0.5]], "relaxed_in": "r²SCAN", "starting_structure": "a measured one from the Crystallography Open Database", "slab": {"atoms": 72, "thickness_A": 11.7, "surface_cell": {"a": 8.85, "b": 17.69, "gamma": 84.9}}}, "values": {"mean_surface_energy_J_per_m2": 1.14, "work_function_eV": [3.66, 4.01], "mean_tensile_surface_stress_averaged_over_directions_N_per_m": 0.9, "outer_atoms_move_out_from_slab_middle_A": [{"Mg": -0.04, "Tl": 0.01}, {"Mg": 0.24, "Tl": 0.21}]}, "ground_state": {"method": "r²SCAN", "program": "dft", "energy_above_hull_meV_per_atom": 0, "magnetic_order": "none"}, "notes_on_the_results": {"notes": ["Another cut of this face gives 1.05 J/m², as the mean of its two sides."]}, "run_times": {"this_property": ["The learned potential PET-OMat, first guess at the structure, which DFT may not use (9 atoms): 9 s on 4 vCPUs (AMD EPYC).", "The learned potential PET-OMat, screening and relaxations of candidate slabs, 3 runs (at most 112 atoms): from 21 s (1 face) to 2.9 min (11 faces) on 16 vCPUs (Intel Xeon), summing to 3.9 min.", "r²SCAN relaxation in a fixed cell, 5 runs (cell with vacuum): from 25 s (18 atoms, 40 k-points, 5 steps) to 5.7 min (72 atoms, 15 k-points, 7 steps) on 16 vCPUs (AMD EPYC), summing to 8.4 min.", "r²SCAN single point, 6 runs: from 22 s (27 atoms, 64 k-points, cell with vacuum) to 3.0 min (72 atoms, 28 k-points, cell with vacuum) on 16 vCPUs (AMD EPYC), summing to 7.0 min.", "r²SCAN single point, 3 runs (9 atoms): from 38 s (896 k-points) to 2.4 min (1,127 k-points) on 4 vCPUs (AMD EPYC), summing to 4.3 min.", "Together these used 5.4 vCPU-hours.", "These runs were for 5 cuts of its faces together."]}}